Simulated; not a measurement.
{"property": "hyperfine couplings of a paramagnetic defect, as ESR and ENDOR would see them", "host": "α-quartz SiO₂", "formula": "SiO2", "defect": "As on a site of Si next to a vacancy of Si", "symbol": "As_Si–v_Si", "charge": 0, "spin_S": "1/2", "method": "Every coupling is calculated by DFT, and not measured, in the plane-wave PAW program VASP 6.6.1 (a patched build), with the tensors as in Szász, Hornos, Marsman and Gali (Phys. Rev. B 88, 075202). Each is under its method's name: the screened hybrid HSE06; DD-PBE0, an unscreened hybrid with a share of 1/ε∞ = 0.417 of exact exchange (with ε∞ from r²SCAN in our DFT code); the meta-GGA r²SCAN; or the GGA PBEsol. With less exact exchange a trapped carrier tends to spread further. The cell has 144 sites, on r²SCAN's lattice from our DFT code, with the Γ point alone, a cutoff of 400 eV and the PAW files As_GW, O and Si_GW. The starting structure and the spin came from an earlier search over sites, shapes and spins, in r²SCAN and HSE06 in our DFT code. HSE06 relaxed it at that spin, aiming at forces under 0.05 eV/Å. Each method was then made self-consistent at that one structure and spin, from HSE06's orbitals. The contact term includes VASP's perturbative term for the core's polarisation at O, which VASP finds with a GGA's potential in every method. It leaves out the frozen core's polarisation at As and Si. The calculation is scalar-relativistic, with no spin–orbit coupling, and so has no g shift and no orbital term. It has no vibrations either. Nuclear spins, moments and abundances are from EasySpin's table, after Stone (IAEA INDC(NDS)-0658 and 0650).", "lab_check": "For nuclei other than transition-metal guests' own, the method passed its check against 73 measured couplings of 45 centres: HSE06's median error in a coupling's size was 7%, with 65 within 30%. DD-PBE0's was 7%, r²SCAN's 10% and PBEsol's 19%. HSE06's median error in 16 measured quadrupole couplings' sizes was 8%, and 58 of 71 centres had the point group of their source's model. Signs weren't checked, and many of the measured values were read from abstracts or from others' tables. Another 8 measured centres have no finished calculation.", "known_error": "In tests in HSE06 on a few centres, the largest coupling of the atom with the most spin changed by up to 7% in a cell twice as large (5 centres, in SiC, AlN, Si₃N₄ and HfO₂), by up to 3% with a higher cutoff and finer grids (9 centres), and by under 1% when relaxed further (10). In the first two of those tests, weaker couplings changed by up to 11% and 6%. All of those were at the Γ point. For five more centres in smaller cells of InGaZnO₄, In₂O₃ and ZnO, three of them at a mean-value point, the higher cutoff and finer grids changed none by over 4%. In narrower gaps the spin reaches further, and the errors are larger: for Se⁺ in Si, in PBEsol, 512 sites on a mesh changed the nearest Si's coupling by about 20%, and a weaker one by over a factor of two. Each PAW file was tested on a few small radicals or free ions, against all-electron X2C in PySCF in the same functional, with the coupling's operator by our own code. Each isotope below has VASP's error in a for the worst test with s-like spin, and for the worst with pure p or d spin, whose a comes from polarisation alone, where there was such a test. Those errors are percentages of the all-electron HSE06 value, and a positive one lies on the side away from zero. With p or d spin, much of r²SCAN's and PBEsol's difference from HSE06 in a is this error in the core's treatment, so b and the atoms' spins compare the functionals more fairly. The field gradients weren't tested in that way. Quadrupole couplings of B, Zn, Ga, Ge and In may be somewhat off. Searching 61 defects again, with three times the random moves, found a lower state at 7 of their 183 stable charges (4%).", "definitions": "Couplings are for H = S·A·I, with the state's whole spin S, and include the sign of the isotope's magnetic moment. The isotropic part a is the contact term. The axial part b is half of the dipolar principal value of largest size, so an axial tensor has a + 2b along its axis and a − b across it. At g = 2, 28.0 MHz splits a line by 1 mT. Vzz is the electric field gradient's principal value of largest size, and η is |Vxx − Vyy|/|Vzz|. In the methods other than HSE06, b and Vzz are from the principal values whose axes lie nearest to HSE06's. An atom's spin is the net spin, in electrons, of all the space that is nearer to it than to any other atom, so a vacancy's is shared among its neighbours. The parts by angular momentum are those within its PAW sphere, which misses much of a diffuse orbital and can take in some of a neighbour's. Places are in Å from the defect's middle. They and the axes are in the Cartesian frame of the primitive cell below. A small v is a vacancy.", "structure_in_HSE06": {"in_words": "One O lies between the sites, with 2 Si at 1.67 Å. One As lies on a 4-fold site of Si, with 4 O at 1.60 to 1.73 Å. One O lies 0.76 Å from a 2-fold site of O, with 1 O at 1.33 Å. A 2-fold site of O is empty, 1.71 Å from the O, 3.96 Å from the As and 2.95 Å from the O. A 4-fold site of Si is empty, 1.65 Å from the O, 3.00 Å from the As and 1.77 Å from the O. A 2-fold site of O is empty, 1.34 Å from the O, 4.03 Å from the As and 2.26 Å from the O. A host's atom between the sites, with an empty site beside it, has sometimes just swung aside, with its bonds whole.", "atoms_as_element_x_y_z_spin": ["O 0.09 1.62 -0.32 0.73", "O 1.42 -0.93 -0.11 0.00", "As -2.35 -0.36 1.91 0.00", "Si 2.27 -0.70 1.31 0.00", "O -0.65 0.87 -1.14 0.26", "Si 1.39 -2.06 -1.34 0.00", "O -0.83 -0.66 1.50 0.00", "O -3.23 -1.74 2.43 0.00", "O -3.36 0.24 0.65 0.00", "O -2.59 0.81 3.16 0.00", "O 2.41 0.67 2.26 0.00", "O 0.13 -2.82 -2.15 0.00", "Si -0.08 -4.01 -3.29 0.00", "O -0.55 -5.38 -2.56 0.00"]}, "spin_on_all_atoms_by_element": {"HSE06": {"As": 0.0, "O": 0.99, "Si": 0.01}, "DD-PBE0": {"As": 0.0, "O": 1.0, "Si": 0.0}, "r²SCAN": {"As": 0.0, "O": 0.99, "Si": 0.01}, "PBEsol": {"As": 0.0, "O": 0.99, "Si": 0.01}}, "isotopes": {"¹⁷O": {"I": "5/2", "γ/2π_MHz/T": -5.774, "Q_barn": -0.0256, "natural_abundance_percent": 0.038, "tests_on_radicals": {"with s-like spin": {"all_electron_a_in_HSE06_MHz": -275, "VASP's_error_percent": {"HSE06": 3, "r²SCAN": 15, "PBEsol": 6}}, "with pure p spin": {"all_electron_a_in_HSE06_MHz": -58.8, "VASP's_error_percent": {"HSE06": 5, "r²SCAN": 69, "PBEsol": 19}}, "VASP's_error_in_b_in_HSE06_percent": 2}}, "⁷⁵As": {"I": "3/2", "γ/2π_MHz/T": 7.315, "Q_barn": 0.314, "natural_abundance_percent": 100.0, "tests_on_radicals": {"with s-like spin": {"all_electron_a_in_HSE06_MHz": 1127, "VASP's_error_percent": {"HSE06": 2, "r²SCAN": -3, "PBEsol": 3}}, "with pure p spin": {"all_electron_a_in_HSE06_MHz": -25.0, "VASP's_error_percent": {"HSE06": 43, "r²SCAN": 218, "PBEsol": -30}}, "VASP's_error_in_b_in_HSE06_percent": 1}}, "²⁹Si": {"I": "1/2", "γ/2π_MHz/T": -8.465, "natural_abundance_percent": 4.6832, "tests_on_radicals": {"with s-like spin": {"all_electron_a_in_HSE06_MHz": -416, "VASP's_error_percent": {"HSE06": 1, "r²SCAN": -5, "PBEsol": 2}}, "with pure p spin": {"all_electron_a_in_HSE06_MHz": -145, "VASP's_error_percent": {"HSE06": 3, "r²SCAN": -15, "PBEsol": 8}}, "VASP's_error_in_b_in_HSE06_percent": -1}}}, "about_the_shells": "No symmetry was imposed on the runs. The approximate point group has those of the crystal's operations that keep the nearby atoms within 0.07 Å (0.2 Å in a flexible network, if its bonds match), and the main spins and their couplings within 15%, in HSE06 or on a mesh if one was run. Spins and tensors are averaged over it, since the supercell and its k-point often have less symmetry than the defect. Where they split like nuclei by more than that, the group found is too low. A shell is the nuclei of one element that lie about as far from the defect's middle and whose principal values match within about 5% of the largest, by symmetry or by chance. Its values are their mean, and its place, neighbours and axis are those of one of them. Only the defect's own atoms, those with the most spin and the most strongly coupled are given, and none that lies nearly as close to the defect's image in the next cell. The values are for one frozen structure, whose spin can be gathered on fewer atoms than ESR finds. A real centre that hops or tunnels between like distortions shows their average, and one on another of the host's sites may differ.", "approximate_point_group": "C1", "shells": [{"nucleus": "¹⁷O", "count": 1, "role": "the defect's own and the one with the most spin in HSE06", "place_Å": "0.09 1.62 -0.32", "neighbours": "1 O at 1.33 Å", "spin_on_each_atom": {"HSE06": 0.726, "DD-PBE0": 0.764, "r²SCAN": 0.709, "PBEsol": 0.67}, "spin_in_its_sphere_in_HSE06": {"s": 0.011, "p": 0.597}, "isotropic_a_MHz": {"HSE06": -45.1, "DD-PBE0": -63.2, "r²SCAN": -86.3}, "core's_part_of_a_in_HSE06_MHz": 101, "axial_b_MHz": {"HSE06": -122, "DD-PBE0": -128, "r²SCAN": -121, "PBEsol": -110}, "principal_values_in_HSE06_MHz": [-289, 77.5, 76.0], "axis_of_b_in_HSE06": "-0.68 -0.13 0.72", "quadrupole_coupling_eQVzz/h_MHz": {"HSE06": 20.2, "DD-PBE0": 20.8, "r²SCAN": 20.1, "PBEsol": 19.0}, "η_in_HSE06": 0.52}, {"nucleus": "¹⁷O", "count": 1, "role": "the defect's own", "place_Å": "-0.65 0.87 -1.14", "from_the_nearest_atom_with_the_most_spin_Å": 1.33, "neighbours": "1 O at 1.33 Å and 1 Si at 1.69 Å", "spin_on_each_atom": {"HSE06": 0.259, "DD-PBE0": 0.227, "r²SCAN": 0.272, "PBEsol": 0.299}, "spin_in_its_sphere_in_HSE06": {"s": 0.004, "p": 0.207}, "isotropic_a_MHz": {"HSE06": -25.4, "DD-PBE0": -33.4, "r²SCAN": -39.6, "PBEsol": -10.9}, "core's_part_of_a_in_HSE06_MHz": 38.0, "axial_b_MHz": {"HSE06": -49.3, "DD-PBE0": -45.7, "r²SCAN": -50.5, "PBEsol": -52.8}, "principal_values_in_HSE06_MHz": [-124, 25.9, 21.8], "axis_of_b_in_HSE06": "-0.70 -0.13 0.71", "quadrupole_coupling_eQVzz/h_MHz": {"HSE06": -12.9, "DD-PBE0": -13.6, "r²SCAN": -12.9, "PBEsol": -11.8}, "η_in_HSE06": 0.23}, {"nucleus": "¹⁷O", "count": 1, "role": "the defect's own", "place_Å": "1.42 -0.93 -0.11", "from_the_nearest_atom_with_the_most_spin_Å": 2.88, "neighbours": "2 Si at 1.67 Å", "spin_on_each_atom": {"HSE06": -0.001, "DD-PBE0": -0.001, "r²SCAN": -0.001, "PBEsol": -0.001}, "isotropic_a_MHz": {"HSE06": 0.59, "DD-PBE0": 0.62, "r²SCAN": 0.88, "PBEsol": 0.59}, "core's_part_of_a_in_HSE06_MHz": -0.03, "axial_b_MHz": {"HSE06": -0.33, "DD-PBE0": -0.33, "r²SCAN": -0.31, "PBEsol": -0.33}, "principal_values_in_HSE06_MHz": [0.95, 0.89, -0.07], "axis_of_b_in_HSE06": "-0.52 0.84 -0.16", "quadrupole_coupling_eQVzz/h_MHz": {"HSE06": -7.93, "DD-PBE0": -8.04, "r²SCAN": -7.76, "PBEsol": -7.57}, "η_in_HSE06": 0.03}, {"nucleus": "⁷⁵As", "count": 1, "role": "the defect's own", "place_Å": "-2.35 -0.36 1.91", "from_the_nearest_atom_with_the_most_spin_Å": 3.85, "neighbours": "4 O at 1.60 to 1.73 Å", "spin_on_each_atom": {"HSE06": 0.0, "DD-PBE0": 0.0, "r²SCAN": 0.0, "PBEsol": 0.0}, "isotropic_a_MHz": {"HSE06": -0.5, "DD-PBE0": -0.51, "r²SCAN": -0.75, "PBEsol": -1.06}, "axial_b_MHz": {"HSE06": 0.23, "DD-PBE0": 0.24, "r²SCAN": 0.23, "PBEsol": 0.21}, "principal_values_in_HSE06_MHz": [-0.78, -0.69, -0.03], "axis_of_b_in_HSE06": "-0.59 -0.46 0.66", "quadrupole_coupling_eQVzz/h_MHz": {"HSE06": -130, "DD-PBE0": -144, "r²SCAN": -117, "PBEsol": -109}, "η_in_HSE06": 0.11}, {"nucleus": "²⁹Si", "count": 1, "place_Å": "-1.61 1.95 -2.03", "from_the_nearest_atom_with_the_most_spin_Å": 2.44, "neighbours": "4 O at 1.60 to 1.69 Å", "spin_on_each_atom": {"HSE06": 0.005, "DD-PBE0": 0.003, "r²SCAN": 0.005, "PBEsol": 0.008}, "spin_in_its_sphere_in_HSE06": {"s": -0.001, "d": 0.003}, "isotropic_a_MHz": {"HSE06": 9.63, "DD-PBE0": 9.81, "r²SCAN": 12.1, "PBEsol": 10.9}, "axial_b_MHz": {"HSE06": 0.71, "DD-PBE0": 0.66, "r²SCAN": 0.72, "PBEsol": 0.86}, "principal_values_in_HSE06_MHz": [11.1, 9.52, 8.31]}, {"nucleus": "²⁹Si", "count": 1, "place_Å": "0.04 4.12 -3.61", "from_the_nearest_atom_with_the_most_spin_Å": 4.13, "neighbours": "4 O at 1.60 to 1.61 Å", "spin_on_each_atom": {"HSE06": 0.0, "DD-PBE0": 0.0, "r²SCAN": 0.0, "PBEsol": 0.0}, "isotropic_a_MHz": {"HSE06": -0.61, "DD-PBE0": -0.4, "r²SCAN": -0.77, "PBEsol": -0.97}, "axial_b_MHz": {"HSE06": -0.25, "DD-PBE0": -0.24, "r²SCAN": -0.26, "PBEsol": -0.27}, "principal_values_in_HSE06_MHz": [-1.11, -0.37, -0.34], "axis_of_b_in_HSE06": "-0.11 -0.66 0.75"}, {"nucleus": "²⁹Si", "count": 1, "place_Å": "-0.10 3.87 1.84", "from_the_nearest_atom_with_the_most_spin_Å": 3.12, "neighbours": "4 O at 1.61 to 1.62 Å", "spin_on_each_atom": {"HSE06": 0.0, "DD-PBE0": 0.0, "r²SCAN": 0.0, "PBEsol": 0.0}, "isotropic_a_MHz": {"HSE06": 0.06, "DD-PBE0": 0.06, "r²SCAN": 0.03, "PBEsol": 0.16}, "axial_b_MHz": {"HSE06": -0.41, "DD-PBE0": -0.43, "r²SCAN": -0.41, "PBEsol": -0.4}, "principal_values_in_HSE06_MHz": [-0.77, 0.48, 0.47], "axis_of_b_in_HSE06": "-0.02 0.74 0.67"}, {"nucleus": "²⁹Si", "count": 1, "place_Å": "-2.53 4.07 0.00", "from_the_nearest_atom_with_the_most_spin_Å": 3.6, "neighbours": "4 O at 1.60 to 1.62 Å", "spin_on_each_atom": {"HSE06": 0.0, "DD-PBE0": 0.0, "r²SCAN": 0.0, "PBEsol": 0.0}, "isotropic_a_MHz": {"HSE06": -0.17, "DD-PBE0": -0.14, "r²SCAN": -0.16, "PBEsol": -0.09}, "axial_b_MHz": {"HSE06": -0.29, "DD-PBE0": -0.3, "r²SCAN": -0.29, "PBEsol": -0.29}, "principal_values_in_HSE06_MHz": [-0.75, 0.15, 0.11], "axis_of_b_in_HSE06": "-0.67 0.73 0.14"}], "agreement_between_methods": {"about": "Each is against HSE06. The overlap is 1 − Σ|s − s′|/Σ(|s| + |s′|) over all atoms, and is 1 where their spins are the same. The counts and the mean are over the shells above that have a principal value of 5 MHz or more in HSE06, and the mean is of the changes' sizes, in the principal value whose axis lies nearest to that of HSE06's largest.", "DD-PBE0": {"overlap_of_the_atoms'_spins": 0.96, "shells_with_the_same_sign_of_a": "3 of 3", "same_strongest_shell": true, "mean_change_in_the_largest_principal_value_percent": 4}, "r²SCAN": {"overlap_of_the_atoms'_spins": 0.98, "shells_with_the_same_sign_of_a": "3 of 3", "same_strongest_shell": true, "mean_change_in_the_largest_principal_value_percent": 16}, "PBEsol": {"overlap_of_the_atoms'_spins": 0.94, "shells_with_the_same_sign_of_a": "3 of 3", "same_strongest_shell": true, "mean_change_in_the_largest_principal_value_percent": 12}}, "host_crystal": {"space_group": "P3_221", "primitive_cell_Å": ["4.9192 0.0000 0.0000", "-2.4596 4.2602 0.0000", "0.0000 0.0000 5.4160"], "supercell_matrix": [[-2, 1, 0], [-2, -3, 0], [2, 1, 2]], "nearest_image_Å": 13}, "run_times": ["a rough start in PBEsol or PBEsol+U, an HSE06 relaxation, and the couplings in HSE06 and then in the three other methods, in VASP (143 atoms): 5,958 s on 16 vCPUs (AMD EPYC)."]}